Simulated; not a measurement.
{"formula": "Ra4NiRe2O12", "space_group": "R-3m", "property": "refractive index and optical absorption", "method": {"name": "r²SCAN+U by independent particles, moved to HSE06's gap, without excitons, local fields, phonons or spin–orbit coupling", "program": "dft", "known_error": "We have no test on magnets, and in our tests on 54 other crystals with direct gaps over 1.2 eV, it missed the refractive index measured below the gap by 3% on average."}, "notes": ["In a magnet one shift for all transitions is crude, and those within an ion's own shell, which colour many such crystals, are missing. If p, d or f levels of Re form a band edge, spin–orbit coupling mixes them, which can brighten a weak or forbidden transition, though not one that parity forbids.", "Spin–orbit coupling, which is left out, narrows the band gap by an estimated 0.08 eV, and may move the onsets by as much.", "The onsets share the error of HSE06's gap. In our tests on 44 magnetic insulators of 3d metals, HSE06 missed the measured gap, mostly an edge of absorption, by 0.7 eV on average, and was usually too wide.", "Coordinates of k are in the reciprocal axes of the conventional cell.", "The remaining notes are on the crystal's structure and ground state.", "Nearly all the compounds of Ra from which the hull is built are copies of like elements' compounds, so a missing competing phase is likelier than usual.", "In our tests on oxides of divalent Mn or Ni, the gap in r²SCAN with a U was mostly too narrow, by up to 1.8 eV.", "r²SCAN+U can choose the wrong magnetic order, or give one to a crystal that really has none."], "caution": "The crystal's structure or ground state is in some doubt; see the notes after the results.", "structure": {"cell": {"a": 5.805, "c": 28.34}, "sites": [["Ra", "6c", 0, 0, 0.1303], ["Ra", "6c", 0, 0, 0.292], ["Ni", "3a", 0, 0, 0], ["Re", "6c", 0, 0, 0.4179], ["O", "18h", 0.1529, 0.8471, 0.4527], ["O", "18h", 0.1565, 0.8435, 0.6231]], "relaxed_in": "r²SCAN+U (U = 2.4 eV on Ni)", "starting_structure": "a guess, made by putting other elements into another crystal's structure, with its cell estimated from like compounds, by learned potentials and a fit to DFT's volumes"}, "values": {"refractive_index_at_long_wavelengths": 2.28, "electronic_permittivity": 5.2, "refractive_index_at_589_nm": 2.39, "refractive_index_at_589_nm_by_polarisation": {"across c": 2.4, "along c": 2.37}, "birefringence_at_long_wavelengths": 0.037, "birefringence_at_589_nm": 0.036, "abbe_number": 14, "onset_of_direct_absorption_at_1_per_μm_eV": 3.56, "onset_above_band_gap_eV": 0.17, "onset_of_direct_absorption_at_10_per_μm_eV": 3.69, "direct_absorption_at_589_nm_per_μm": 0, "efficiency_of_an_ideal_solar_cell_0.5_μm_thick_by_direct_absorption_percent": 1.1}, "ground_state": {"method": "r²SCAN+U", "program": "dft", "energy_above_hull_meV_per_atom": 0, "magnetic_order": "ferromagnetic", "kind_of_order_is_decided_in_this_method": false}, "notes_on_the_results": {"notes": ["Every transition is moved up by 0.91 eV, which makes the least direct gap 3.39 eV, as in HSE06. That is also its band gap.", "The transition across r²SCAN+U's least direct gap, at the zone-boundary point k = (0.5, 0, 0.5), is forbidden or nearly so: its Kane energy 2|p|²/m is under 0.01 eV. The first transition at that point whose mean Kane energy is 1 eV or more lies 0.88 eV higher.", "The polarisations' onsets lie close together: their spread, from where one reaches 1 per μm to where all do, is 0.06 eV.", "Up to 10 eV, the mean ε₂, smoothed by 0.1 eV, has peaks of 10 at 4.9 eV and 1.2 at 6.9 eV.", "The remaining notes are on the crystal's structure and ground state.", "The magnetic order is undecided, since the lowest states are too close to rank with confidence."]}, "run_times": {"this_property": ["HSE06 single point with band energies (19 atoms, 25 k-points, bands at 4 k-points, spin-polarised): 53 s on 32 vCPUs (Intel Xeon).", "r²SCAN+U single point with independent-particle optics, 2 runs (19 atoms, 196 k-points, spin-polarised): 55 s (1 k-point for the optics, 63 empty bands) and 14 min (94 empty bands, k·p interpolation between the k-points) on 16 vCPUs (Intel Xeon).", "Together these used 4.5 vCPU-hours."]}}